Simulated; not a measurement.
{"formula": "CsCmNb2O7", "space_group": "Pmc2_1", "property": "refractive index and optical absorption", "method": {"name": "r²SCAN by independent particles, moved to HSE06's gap, without excitons, local fields, phonons or spin–orbit coupling", "program": "dft", "known_error": "We have no test on magnets, and in our tests on 54 other crystals with direct gaps over 1.2 eV, it missed the refractive index measured below the gap by 3% on average."}, "notes": ["In a magnet one shift for all transitions is crude, and those within an ion's own shell, which colour many such crystals, are missing. If p, d or f levels of Cm form a band edge, spin–orbit coupling mixes them, which can brighten a weak or forbidden transition, though not one that parity forbids, and can shrink the spread between polarisations. r²SCAN misplaces the f levels of Cm, so the transitions from or to them are unreliable.", "Spin–orbit coupling, which is left out, narrows the band gap by an estimated 0.47 eV, and may move the onsets by as much.", "The onsets share the error of HSE06's gap. We have no test on such magnets, and in our tests on four magnetic dioxides of actinides HSE06 missed the measured gap by 0.3 eV on average.", "Coordinates of k are in the reciprocal axes of the conventional cell.", "The remaining notes are on the crystal's structure and ground state.", "Nearly all the compounds of Cm from which the hull is built are copies of like elements' compounds, so a missing competing phase is likelier than usual.", "The gap in r²SCAN is typically 20 to 30% too narrow, by our tests.", "With spin–orbit coupling a gap in r²SCAN is usually too narrow, so it needn't be nearer the real one than the gap without.", "r²SCAN can choose the wrong magnetic order, or give one to a crystal that really has none."], "values": {"refractive_index_at_long_wavelengths": 2.04, "electronic_permittivity": 4.15, "refractive_index_at_589_nm": 2.08, "refractive_index_at_589_nm_by_polarisation": {"along a": 2.11, "along b": 2.08, "along c": 2.06}, "birefringence_at_long_wavelengths": 0.054, "birefringence_at_589_nm": 0.05, "abbe_number": 33, "onset_of_direct_absorption_at_1_per_μm_eV": 4.11, "onset_above_band_gap_eV": 0.44, "onset_of_direct_absorption_at_10_per_μm_eV": 5.19, "direct_absorption_at_589_nm_per_μm": 0, "efficiency_of_an_ideal_solar_cell_0.5_μm_thick_by_direct_absorption_percent": 0.2}, "structure": {"cell": {"a": 11.304, "b": 5.416, "c": 5.483}, "sites": [["Cs", "2a", 0, 0.2366, 0], ["Cm", "2b", 0.5, 0.2503, 0.0279], ["Nb", "4c", 0.2986, 0.2484, 0.4862], ["O", "2b", 0.5, 0.1704, 0.4524], ["O", "4c", 0.1448, 0.3009, 0.4948], ["O", "4c", 0.3083, 0.0581, 0.1674], ["O", "4c", 0.3569, 0.4633, 0.7579]], "relaxed_in": "r²SCAN", "starting_structure": "a guess, made by putting other elements into another crystal's structure, with its cell estimated from like compounds, by learned potentials and a fit to DFT's volumes"}, "ground_state": {"method": "r²SCAN", "program": "dft", "energy_above_hull_meV_per_atom": 14, "magnetic_order": "antiferromagnetic"}, "notes_on_the_results": {"notes": ["Every transition is moved up by 1.38 eV, which makes the least direct gap 3.67 eV, as in HSE06. That is also its band gap.", "The transition across r²SCAN's least direct gap, at the zone-boundary point k = (0.5, 0, 0), is weak: its Kane energy 2|p|²/m is 0.06 eV, as a mean over polarisations (0.00 along a, 0.04 along b and 0.13 along c). That is summed over the 2 transitions within about 0.03 eV of the lowest. The first transition at that point whose mean Kane energy is 1 eV or more lies 2.39 eV higher.", "Direct absorption that is under 1 per μm, but can still matter in a thick piece, begins at the least direct gap of 3.67 eV.", "Some polarisation reaches 1 per μm at 4.01 eV, and at 4.46 eV all of them do, a spread of 0.44 eV. By axis, it is first reached at 4.46 eV along a, 4.01 eV along b and 4.07 eV along c.", "Up to 11 eV, the mean ε₂, smoothed by 0.1 eV, has peaks of 6.0 at 7.8 eV and 4.8 at 10.7 eV."]}, "run_times": {"this_property": ["HSE06 single point with band energies (22 atoms, 24 k-points, bands at 4 k-points, spin-polarised): 9.0 min on 16 vCPUs (Intel Xeon).", "r²SCAN single point with independent-particle optics, 2 runs (22 atoms, 144 k-points, spin-polarised): 4.1 min (1 k-point for the optics, 77 empty bands) and 32 min (114 empty bands, k·p interpolation between the k-points) on 16 vCPUs (Intel Xeon).", "Together these used 12 vCPU-hours."]}}